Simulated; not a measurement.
{"formula": "CsLuCuTe3", "space_group": "P2_1/m", "property": "electric field gradients and quadrupole couplings", "method": {"name": "r²SCAN+rVV10", "program": "dft", "known_error": "In our tests on 74 crystals, 83 quadrupole couplings of various elements lay typically 10% from the measured ones, and within 25% four times in five, though small ones can be far off."}, "notes": ["The gradients are for atoms at rest. Vzz is the tensor's principal value of largest size. A coupling is the size of eQVzz/h, for the isotope's tabulated quadrupole moment Q (Stone, IAEA, INDC(NDS)-0833, 2021). A site's number counts its element's sites in the structure's order.", "Spin–orbit coupling is left out, which can move the gradients at and beside Lu and Te. In our tests it moved some heavy elements' by next to nothing, and Bi's in Bi₂Se₃ by over half."], "caution": "Some of these results are doubtful; see the notes after them.", "structure": {"cell": {"a": 10.393, "b": 4.169, "c": 10.615, "beta": 116}, "sites": [["Cs", "2e", 0.2208, 0.25, 0.2463], ["Lu", "2e", 0.6776, 0.25, 0.1449], ["Cu", "2e", 0.0796, 0.25, 0.5939], ["Te", "2e", 0.1171, 0.25, 0.8531], ["Te", "2e", 0.5199, 0.25, 0.8319], ["Te", "2e", 0.8021, 0.25, 0.4616]], "relaxed_in": "r²SCAN+rVV10", "starting_structure": "a calculated one from the Open Quantum Materials Database"}, "values": {"sites": {"Cs": {"Vzz_1e21_V_per_m2": -6.4, "asymmetry": 0.75, "isotope": "133Cs", "quadrupole_coupling_size_MHz": 0.53, "highest_NQR_line_MHz": 0.107}, "Lu": {"Vzz_1e21_V_per_m2": -5.25, "asymmetry": 0.47, "isotope": "175Lu", "quadrupole_coupling_size_MHz": 443, "highest_NQR_line_MHz": 92.7}, "Cu": {"Vzz_1e21_V_per_m2": 2.98, "asymmetry": 0.95, "Vzz_axis": "at 21° to its shortest bond (to Te)", "isotope": "63Cu", "quadrupole_coupling_size_MHz": 15.8, "highest_NQR_line_MHz": 9.03}, "Te1": {"Vzz_1e21_V_per_m2": 12.0, "asymmetry": 0.56}, "Te2": {"Vzz_1e21_V_per_m2": -7.61, "asymmetry": 0.47}, "Te3": {"Vzz_1e21_V_per_m2": -27.8, "asymmetry": 0.28}}}, "ground_state": {"method": "r²SCAN+rVV10", "program": "dft", "energy_above_hull_meV_per_atom": 26, "magnetic_order": "none"}, "notes_on_the_results": {"notes": ["At Cu, a coarser mesh of k-points changes the gradient by 5%.", "By Löwdin's projections, Cu's d orbitals hold 9.74 electrons, and dxy + dx²−y² − (dxz + dyz)/2 − dz² is +0.07, with z along the axis of Vzz. These counts move charge from anions to cations, so they compare only between sites with like neighbours, and to about 0.03 electron. A positive imbalance makes Vzz more positive, but uneven p orbitals, which aren't counted, often outweigh it.", "At Cs, Lu, Te1, Te2 and Te3, a coarser mesh of k-points may change the gradient by up to a quarter, or by 0.04 × 10²¹ V/m² where it is small.", "Where the asymmetry is near 1, Vzz's sign and axis say little."]}, "run_times": {"this_property": ["r²SCAN+rVV10 single point with electric field gradients, 2 runs (12 atoms): 54 s (210 k-points) and 64 s (468 k-points) on 16 vCPUs (Intel Xeon).", "r²SCAN+rVV10 single point (12 atoms, 210 k-points): 18 s on 16 vCPUs (AMD EPYC).", "Together these used 36 vCPU-minutes."]}}